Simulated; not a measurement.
{"formula": "ZrNbAl4", "space_group": "F-43m", "property": "plasma frequency and Fermi velocity", "method": {"name": "r²SCAN", "program": "The DFT code and BoltzTraP2 26.3.1", "known_error": "In our tests on 28 metals, its plasma frequencies missed the measured ones by 13% in the median and were mostly too high, most of all in the magnets Fe and FeSn, at 1.7 and 2.6 times the measured."}, "notes": ["BoltzTraP2 interpolated the bands from 84 irreducible k-points. The sums over the Fermi surface are at 300 K, without spin–orbit coupling. The plasma frequency is Drude's, unscreened. All electrons are taken to have one mean free path λ, which isn't calculated. Correlations that make electrons heavier are left out."], "structure": {"cell": {"a": 7.363}, "sites": [["Zr", "4a", 0, 0, 0], ["Nb", "4c", 0.25, 0.25, 0.25], ["Al", "16e", 0.6252, 0.6252, 0.6252]], "relaxed_in": "r²SCAN", "starting_structure": "a calculated one from the Alexandria database"}, "values": {"plasma_frequency_eV": 3.97, "rms_fermi_velocity_1e5_m_per_s": 5.57, "resistivity_times_mean_free_path_1e-16_ohm_m2": 17.8}, "ground_state": {"method": "r²SCAN", "program": "dft", "energy_above_hull_meV_per_atom": 55, "magnetic_order": "none"}, "notes_on_the_results": {"notes": ["On their own k-mesh, these sums have 0.32 states per eV and atom at the Fermi level."]}, "run_times": {"this_property": ["r²SCAN single point with band energies, 3 runs (6 atoms, 432 k-points): from 7 s (bands at 35 k-points) to 25 s (bands at 320 k-points) on 4 vCPUs (AMD EPYC), summing to 42 s.", "BoltzTraP2, band interpolation and Boltzmann transport, 2 runs (6 atoms, 4 bands): 6 s (35 irreducible k-points) and 6 s (84 irreducible k-points) on 4 vCPUs (AMD EPYC).", "Together these used 3.6 vCPU-minutes."]}}